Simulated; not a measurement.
{"formula": "Ba2InGa3Sn4", "space_group": "P-4m2", "property": "Mössbauer parameters", "of": {"nucleus": "119Sn"}, "method": {"name": "r²SCAN", "program": "dft", "known_error": "In our tests its isomer shifts missed 27 measured ones by 0.12 mm/s on average, and its splittings were typically a quarter off, and too large for tin(II)."}, "notes": ["The parameters are for atoms at rest. Velocities are for the γ ray of 23.87 keV. The splitting has the sign of eQVzz, for the excited level's tabulated quadrupole moment Q of −132 mb (Stone, IAEA, INDC(NDS)-0833, 2021). A site's number counts its element's sites in the structure's order.", "The isomer shift is against CaSnO₃ or SnO₂, from the density at the nucleus by a straight line that is fitted to the measured shifts of 27 sites. How well it ranks similar crystals hasn't been tested.", "Spin–orbit coupling is left out, which can move the gradients at and beside In and Sn. In our tests it moved some heavy elements' by next to nothing, and Bi's in Bi₂Se₃ by over half.", "The remaining notes are on the crystal's structure and ground state.", "r²SCAN puts grey tin, the reference for Sn, about 0.1 eV per atom too far below white tin, the metal (against the real difference in Mehl et al., arXiv:2010.07168). So a metal's formation energy can be about 0.1 eV too high for each Sn atom, as our fit to measured intermetallics also finds, with a wide scatter. That changes its energy above the hull only where elemental Sn is a competing phase."], "structure": {"cell": {"a": 5.174, "c": 10.588}, "sites": [["Ba", "2g", 0, 0.5, 0.2515], ["In", "1a", 0, 0, 0], ["Ga", "1b", 0.5, 0.5, 0], ["Ga", "2g", 0, 0.5, 0.6123], ["Sn", "1c", 0.5, 0.5, 0.5], ["Sn", "1d", 0, 0, 0.5], ["Sn", "2g", 0, 0.5, 0.8695]], "relaxed_in": "r²SCAN", "starting_structure": "a calculated one from the Alexandria database"}, "values": {"sites": {"Sn1": {"isomer_shift_mm_per_s": 2.39, "quadrupole_splitting_mm_per_s": 1.51, "Vzz_1e21_V_per_m2": -18.2, "asymmetry": 0, "Vzz_axis": "along c"}, "Sn2": {"isomer_shift_mm_per_s": 2.39, "quadrupole_splitting_mm_per_s": 1.5, "Vzz_1e21_V_per_m2": -18.2, "asymmetry": 0, "Vzz_axis": "along c"}, "Sn3": {"isomer_shift_mm_per_s": 1.96, "quadrupole_splitting_mm_per_s": 0.28, "Vzz_1e21_V_per_m2": -3.15, "asymmetry": 0.72, "Vzz_axis": "along c (towards a neighbouring Ga)"}}, "mean_isomer_shift_mm_per_s": 2.18}, "ground_state": {"method": "r²SCAN", "program": "dft", "energy_above_hull_meV_per_atom": 41, "magnetic_order": "none"}, "notes_on_the_results": {"notes": ["At Sn3, a coarser mesh of k-points changes the quadrupole splitting by 0.03 mm/s.", "By Löwdin's projections, Sn1's valence shell holds 1.40 s and 2.53 p electrons, of which the p orbital along the axis of Vzz holds 1.01 electrons, and the two across it 0.76 each on average; Sn2's valence shell holds 1.40 s and 2.53 p electrons, of which the p orbital along the axis of Vzz holds 1.01 electrons, and the two across it 0.76 each on average; Sn3's valence shell holds 1.27 s and 2.71 p electrons, of which the p orbital along the axis of Vzz holds 0.91 electrons, and the two across it 0.90 each on average. These counts move charge from anions to cations, so they compare only between sites with like neighbours, and to about 0.03 electron. In our tests such counts followed large changes of a gradient, but not always those of about 10%. In a few test crystals an s electron was worth about +3.6 mm/s of shift, and a p electron −0.4."]}, "run_times": {"this_property": ["r²SCAN single point with electric field gradients, 2 runs (10 atoms): 12 s (648 k-points) and 30 s (1,440 k-points) on 16 vCPUs (AMD EPYC).", "r²SCAN single point (10 atoms, 294 k-points): 51 s on 4 vCPUs (AMD EPYC).", "Together these used 15 vCPU-minutes."]}}